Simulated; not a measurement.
{"material": "amorphous SiO₂/largely crystalline HfO₂ with an oxide layer of 75% Zr and 25% Lu", "family": "dipole layers between amorphous silica and largely crystalline hafnia", "design": {"dopant": "Zr", "codopant": "Lu", "share": 25}, "added_cations_1e14_per_cm2": {"Lu": 1.81, "Zr": 5.44}, "method": "Learned potentials made this structure. NEP89 quenched the two films, and PET-MAD relaxed them, and then, with every mass set to 25 u, melted the middle of the stack at 5000 K, held it at 3200 K for 4.5 ps, cooled it to 1400 K in 9 ps and then to 100 K, and relaxed it. r²SCAN at 500 eV (PAW, Γ point, dipole correction) then relaxed it for up to 12 steps, towards 0.12 eV/Å. Atoms tagged 0 stayed where the potentials put them, and those tagged 2 moved as one body. The undoped stacks' and crystalline oxides' values were calculated beforehand in the DFT code, with the same PAW files. A threshold shift is the vacuum step of a blank, which is the same stack with a layer of HfO₂, less this stack's.", "check_against_measurements": "This method missed its check: for six elements, differences between mean shifts were 0.32 V off, where 0.25 was allowed and predicting no change gives 0.44. That supports a large change's direction, and not its size. The other quantities are unchecked. No measured shift was compared for Lu. No measured shift was compared for Zr.", "limits": "There is no silicon channel, gate metal or fixed charge, and the layer was put at the interface by hand. The potentials have no explicit long-range electrostatics. PET-MAD's energies favour large dipoles more than r²SCAN's do, so it probably exaggerates differences between layers. The slab's free faces can set its gap. The melt's height is fixed by an assumed volume for each oxide, which the added thickness mostly repeats.", "note": "This is one small glass. Its step scatters from glass to glass by 0.6 to 1.2 V, depending on the layer, so only the mean of many is a prediction. A state's shares are as the DFT code divides it among the atoms, and another division would give other shares.", "zero_of_the_shifts": "The blank only adds HfO₂ to HfO₂, which should shift nothing, yet its vacuum step lies 0.26 ± 0.05 V from that of the stack with no layer, for an unknown cause. So the zero of these shifts is unsure by about that much, and those from the blank were mostly more negative than the measured ones. This layer's mean shift is negative from the blank and positive from the stack with no layer, so the calculation doesn't show which way it moves a threshold.", "threshold_shift_of_all_cells_V": {"mean": -0.093, "standard_error": 0.061, "cells": 127, "mean_from_the_stack_with_no_layer": 0.165}, "r2SCAN": {"vacuum_step_hafnia_less_silica_eV": -1.446, "slab_gap_eV": 4.399, "highest_filled_state_shares": {"Si": 0.01, "O": 0.92, "Hf": 0.02, "Zr": 0.03, "Lu": 0.02}, "lowest_empty_state_shares": {"Si": 0.0, "O": 0.39, "Hf": 0.58, "Zr": 0.03, "Lu": 0.0}, "threshold_shift_V": -0.466, "largest_force_left_eV_per_angstrom": 0.085, "dopants": {"Lu": {"effective_coordination_number": 5.4, "oxygen_bond_angstrom": 2.205, "share_of_its_oxygens_on_Si": 0.67, "share_of_its_oxygens_on_Hf": 0.42}, "Zr": {"effective_coordination_number": 5.18, "oxygen_bond_angstrom": 2.075, "share_of_its_oxygens_on_Si": 0.5, "share_of_its_oxygens_on_Hf": 0.54}}, "Si_O_Si_bridges": 39, "oxygens_on_one_Si": 18, "O_O_bonds": 0}, "structure_from_the_learned_potentials": {"cell_angstrom": [10.5, 10.5, 29.0], "elements": "Si Si O O O O Si Si O Si Si Si O O Si O O O O O Si Si Si O Si Si O O Si Si O Si O O O O O Si Si O O O O O O O O O O O Si O Si O O O Si O O O Si O O O O O O O O Si Si O O O O O O O O Hf Hf O Hf Hf O O Hf O O Hf Hf O O O Hf O O O O O O O Hf O O Hf Hf Hf Hf O O Hf Hf O O O Hf Hf O O O O O O Hf O O Hf Hf O O O O Hf O O Hf O O O Hf O Hf O O Zr O O Zr O Lu O Zr O O O O O Zr Lu O O O Zr O O Zr", "tags": "01010001011101111101010101100000111011110001101110110101101000011001101012222211222222211221121212121111111222211221222111212212121221111122111111111111111111111111111", "positions_angstrom": [[0.085, 1.847, 6.207], [1.059, 8.125, 9.274], [5.733, 1.923, 8.869], [2.997, 4.541, 12.054], [9.48, 2.924, 5.576], [9.494, 8.159, 6.147], [8.336, 3.964, 6.202], [2.01, 8.229, 12.318], [6.788, 7.422, 5.917], [3.098, 3.056, 11.356], [6.898, 2.254, 9.934], [7.077, 5.44, 14.121], [6.843, 3.628, 5.628], [5.852, 7.47, 17.932], [4.935, 8.637, 11.202], [3.94, 2.164, 12.345], [9.863, 7.732, 15.528], [1.301, 8.972, 13.612], [8.656, 5.58, 6.098], [8.504, 8.098, 17.997], [0.212, 9.227, 6.498], [0.162, 3.44, 11.196], [4.4, 2.756, 8.474], [9.392, 3.027, 12.138], [8.275, 7.118, 6.579], [8.824, 7.312, 9.614], [1.358, 8.6, 10.84], [4.267, 8.167, 5.136], [3.259, 9.254, 5.886], [3.869, 7.798, 8.254], [1.657, 8.867, 5.774], [5.261, 3.991, 5.889], [0.601, 2.359, 16.037], [8.289, 6.226, 10.642], [1.862, 6.724, 12.92], [4.216, 2.88, 5.264], [5.252, 10.219, 11.455], [6.337, 0.528, 12.369], [1.669, 5.165, 12.721], [3.639, 3.213, 9.822], [1.594, 2.156, 5.658], [10.28, 0.24, 6.011], [2.362, 7.375, 8.682], [4.672, 8.147, 9.657], [3.62, 8.378, 12.12], [8.092, 7.309, 8.199], [8.334, 1.661, 9.4], [1.502, 2.552, 11.243], [6.995, 3.841, 10.106], [3.715, 9.208, 7.456], [0.915, 0.969, 15.156], [8.476, 8.732, 10.33], [5.203, 6.975, 5.815], [8.631, 5.073, 13.703], [8.313, 3.641, 7.783], [6.012, 0.896, 13.931], [7.83, 8.605, 11.82], [0.012, 2.103, 7.808], [10.391, 7.033, 9.391], [4.516, 6.73, 7.254], [3.172, 1.799, 5.935], [5.078, 5.465, 5.189], [3.427, 1.845, 7.546], [0.46, 4.967, 11.67], [10.027, 3.697, 9.746], [3.462, 0.288, 5.378], [4.916, 3.97, 7.501], [6.682, 6.888, 14.725], [6.702, 1.814, 11.486], [9.313, 2.744, 8.677], [6.932, 4.719, 16.77], [0.502, 9.185, 8.116], [0.431, 10.115, 15.957], [4.295, 4.274, 22.052], [1.818, 2.518, 23.809], [4.628, 6.023, 23.863], [9.877, 2.516, 23.864], [1.819, 6.021, 23.81], [2.593, 2.562, 20.14], [10.008, 6.551, 17.197], [3.185, 9.52, 22.336], [7.067, 9.522, 23.808], [5.772, 7.769, 23.438], [0.521, 4.266, 23.439], [4.295, 0.771, 22.052], [1.767, 7.771, 21.851], [0.52, 7.767, 23.438], [8.476, 2.184, 15.804], [5.999, 9.742, 16.846], [0.523, 0.766, 23.439], [8.436, 9.519, 22.336], [3.025, 0.836, 18.042], [5.725, 6.118, 20.063], [9.547, 0.768, 22.051], [4.168, 2.604, 17.861], [7.018, 7.767, 21.851], [3.358, 7.71, 18.48], [1.818, 9.518, 23.809], [0.7, 8.365, 17.798], [7.069, 6.022, 23.811], [10.407, 3.481, 19.149], [0.526, 9.493, 20.033], [6.948, 4.308, 19.818], [5.327, 1.129, 18.807], [7.855, 2.489, 20.228], [1.732, 7.789, 19.654], [1.506, 4.389, 19.762], [3.184, 6.023, 22.337], [5.77, 0.769, 23.439], [4.627, 9.519, 23.863], [7.065, 2.518, 23.808], [4.389, 9.621, 18.19], [9.725, 9.72, 18.553], [9.878, 6.017, 23.861], [1.767, 4.27, 21.853], [5.835, 9.348, 19.731], [8.434, 2.516, 22.337], [8.435, 6.018, 22.336], [4.625, 2.523, 23.864], [8.347, 9.532, 20.147], [0.202, 1.008, 18.448], [7.991, 9.635, 15.304], [9.545, 4.265, 22.052], [2.42, 0.88, 14.702], [3.185, 2.522, 22.336], [7.017, 0.769, 21.852], [10.154, 4.526, 16.657], [5.77, 4.271, 23.44], [9.52, 2.552, 17.635], [7.015, 4.271, 21.853], [8.201, 5.967, 20.16], [1.768, 0.772, 21.852], [9.546, 7.768, 22.049], [7.044, 7.692, 19.659], [7.631, 3.716, 17.877], [2.882, 5.989, 20.25], [6.964, 0.646, 19.728], [3.322, 3.281, 15.943], [4.296, 7.771, 22.05], [9.877, 9.517, 23.863], [1.822, 0.72, 19.692], [0.54, 6.18, 19.07], [4.384, 5.946, 18.649], [5.086, 3.77, 19.29], [10.255, 0.965, 13.989], [9.639, 9.298, 14.185], [1.563, 6.397, 16.241], [6.326, 7.954, 11.735], [1.724, 8.451, 15.859], [2.712, 4.405, 18.096], [4.108, 1.979, 14.427], [8.917, 8.001, 12.841], [6.964, 0.846, 15.933], [6.816, 4.25, 15.229], [7.938, 6.012, 16.867], [6.329, 5.054, 12.745], [1.224, 4.355, 14.087], [5.368, 1.947, 16.336], [7.105, 7.998, 16.343], [9.642, 3.224, 14.33], [8.185, 0.742, 18.003], [3.39, 9.116, 16.388], [7.701, 10.116, 12.459], [1.704, 4.375, 16.141], [5.396, 5.004, 17.154], [3.055, 9.623, 20.099], [7.928, 4.633, 11.632]]}, "structure_after_r2SCAN": {"cell_angstrom": [10.5, 10.5, 29.0], "elements": "Si Si O O O O Si Si O Si Si Si O O Si O O O O O Si Si Si O Si Si O O Si Si O Si O O O O O Si Si O O O O O O O O O O O Si O Si O O O Si O O O Si O O O O O O O O Si Si O O O O O O O O Hf Hf O Hf Hf O O Hf O O Hf Hf O O O Hf O O O O O O O Hf O O Hf Hf Hf Hf O O Hf Hf O O O Hf Hf O O O O O O Hf O O Hf Hf O O O O Hf O O Hf O O O Hf O Hf O O Zr O O Zr O Lu O Zr O O O O O Zr Lu O O O Zr O O Zr", "tags": "01010001011101111101010101100000111011110001101110110101101000011001101012222211222222211221121212121111111222211221222111212212121221111122111111111111111111111111111", "positions_angstrom": [[0.085, 1.847, 6.207], [1.061, 8.134, 9.263], [5.733, 1.923, 8.869], [3.027, 4.611, 12.02], [9.48, 2.924, 5.576], [9.494, 8.159, 6.147], [8.336, 3.964, 6.202], [2.016, 8.32, 12.278], [6.788, 7.422, 5.917], [3.088, 3.127, 11.317], [6.894, 2.312, 9.91], [6.965, 5.547, 14.012], [6.843, 3.628, 5.628], [5.774, 7.55, 17.805], [4.934, 8.718, 11.162], [3.928, 2.203, 12.274], [9.841, 7.834, 15.424], [1.272, 9.055, 13.551], [8.656, 5.58, 6.098], [8.419, 8.187, 17.868], [0.212, 9.227, 6.498], [0.161, 3.556, 11.149], [4.4, 2.756, 8.474], [9.394, 3.17, 12.099], [8.275, 7.118, 6.579], [8.825, 7.355, 9.608], [1.361, 8.658, 10.804], [4.267, 8.167, 5.136], [3.259, 9.254, 5.886], [3.869, 7.798, 8.254], [1.657, 8.867, 5.774], [5.261, 3.991, 5.889], [0.562, 2.449, 15.978], [8.261, 6.308, 10.661], [1.916, 6.812, 12.879], [4.216, 2.88, 5.264], [5.273, 10.307, 11.352], [6.322, 0.611, 12.307], [1.692, 5.26, 12.652], [3.637, 3.27, 9.793], [1.594, 2.156, 5.658], [10.28, 0.24, 6.011], [2.362, 7.375, 8.682], [4.67, 8.17, 9.646], [3.622, 8.516, 12.098], [8.092, 7.309, 8.199], [8.334, 1.688, 9.426], [1.491, 2.655, 11.213], [6.964, 3.906, 10.01], [3.715, 9.208, 7.456], [0.87, 1.068, 15.088], [8.477, 8.801, 10.275], [5.203, 6.975, 5.815], [8.526, 5.183, 13.631], [8.313, 3.641, 7.783], [5.972, 0.946, 13.864], [7.824, 8.687, 11.76], [0.012, 2.103, 7.808], [10.389, 7.05, 9.402], [4.516, 6.73, 7.254], [3.172, 1.799, 5.935], [5.078, 5.465, 5.189], [3.427, 1.845, 7.546], [0.504, 5.084, 11.574], [10.018, 3.753, 9.699], [3.462, 0.288, 5.378], [4.916, 3.97, 7.501], [6.56, 6.997, 14.609], [6.7, 1.936, 11.483], [9.313, 2.744, 8.677], [6.843, 4.81, 16.637], [0.502, 9.185, 8.116], [0.384, 10.207, 15.879], [4.186, 4.387, 21.917], [1.709, 2.632, 23.674], [4.518, 6.137, 23.728], [9.768, 2.629, 23.729], [1.709, 6.134, 23.675], [2.512, 2.67, 20.005], [9.925, 6.639, 17.061], [3.075, 9.634, 22.202], [6.958, 9.635, 23.673], [5.663, 7.883, 23.303], [0.411, 4.379, 23.304], [4.185, 0.885, 21.918], [1.658, 7.884, 21.716], [0.41, 7.88, 23.303], [8.411, 2.305, 15.685], [5.924, 9.845, 16.743], [0.414, 0.88, 23.304], [8.326, 9.632, 22.201], [2.925, 0.947, 17.908], [5.642, 6.23, 19.946], [9.438, 0.881, 21.916], [4.098, 2.718, 17.765], [6.908, 7.88, 21.716], [3.282, 7.824, 18.37], [1.709, 9.632, 23.674], [0.62, 8.448, 17.683], [6.96, 6.135, 23.676], [10.328, 3.604, 19.003], [0.434, 9.592, 19.898], [6.866, 4.421, 19.688], [5.225, 1.242, 18.717], [7.775, 2.598, 20.09], [1.643, 7.893, 19.515], [1.419, 4.501, 19.635], [3.074, 6.136, 22.202], [5.66, 0.883, 23.304], [4.517, 9.633, 23.728], [6.956, 2.632, 23.673], [4.291, 9.744, 18.063], [9.651, 9.812, 18.416], [9.768, 6.13, 23.726], [1.658, 4.383, 21.718], [5.752, 9.454, 19.581], [8.325, 2.63, 22.202], [8.325, 6.131, 22.201], [4.515, 2.636, 23.73], [8.254, 9.643, 20.011], [0.094, 1.108, 18.343], [7.947, 9.724, 15.23], [9.436, 4.379, 21.918], [2.367, 0.975, 14.615], [3.075, 2.635, 22.201], [6.908, 0.882, 21.717], [10.068, 4.618, 16.48], [5.66, 4.384, 23.305], [9.426, 2.648, 17.526], [6.905, 4.384, 21.718], [8.116, 6.08, 20.023], [1.658, 0.885, 21.717], [9.436, 7.882, 21.914], [6.957, 7.801, 19.523], [7.55, 3.82, 17.747], [2.784, 6.1, 20.12], [6.875, 0.75, 19.598], [3.27, 3.38, 15.84], [4.186, 7.885, 21.915], [9.768, 9.63, 23.728], [1.73, 0.834, 19.557], [0.457, 6.272, 18.933], [4.306, 6.057, 18.535], [5.004, 3.888, 19.19], [10.21, 1.069, 13.923], [9.592, 9.425, 14.102], [1.51, 6.48, 16.158], [6.318, 8.044, 11.715], [1.666, 8.516, 15.747], [2.642, 4.507, 17.985], [4.07, 2.06, 14.36], [8.906, 8.093, 12.788], [6.918, 0.938, 15.854], [6.678, 4.345, 15.1], [7.851, 6.106, 16.712], [6.24, 5.152, 12.625], [1.202, 4.457, 14.002], [5.328, 2.055, 16.264], [7.006, 8.098, 16.226], [9.611, 3.381, 14.276], [8.088, 0.849, 17.863], [3.332, 9.206, 16.269], [7.695, 10.209, 12.385], [1.649, 4.462, 16.058], [5.318, 5.094, 17.057], [2.958, 9.739, 19.974], [7.856, 4.68, 11.564]]}, "run_times": ["melt and quench of 2 cells with the learned potential PET-MAD, 64 runs (167 atoms): 2,313 to 8,141 s each on 4 vCPUs (AMD EPYC, Intel Xeon).", "r²SCAN relaxation, 128 runs (167 atoms): 123 to 738 s each on 16 vCPUs (AMD EPYC, Intel Xeon).", "HSE06 single point, 4 runs (167 atoms): 659 to 696 s each on 16 vCPUs (AMD EPYC)."]}